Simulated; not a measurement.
{"formula": "FeTiO3", "space_group": "R-3", "property": "relaxed structure and ground state", "method": {"name": "r²SCAN+rVV10", "program": "dft", "in_general": "The crystal is relaxed with density functional theory in a plane-wave PAW code, using r²SCAN+rVV10, with spin. That is r²SCAN, a meta-GGA functional, with the nonlocal rVV10 term for dispersion forces. DFT starts from a learned potential's guess (PET-MAD or PET-OMat) where that lies near the starting structure, and from the starting structure too where the guess goes far. A few collinear magnetic orders are tried wherever a moment survives, and the relaxation keeps the starting symmetry unless such an order lowers it. All this is at 0 K, for perfectly ordered crystals, without zero-point energy, spin–orbit coupling or a Hubbard U.", "caveats": ["The ground state's runs didn't search the filling of the open d or f shell, so a state of lower energy, perhaps with a gap, may have been missed."]}, "caution": "Some of these results are doubtful; see the notes after them.", "structure": {"cell": {"a": 5.074, "c": 13.7}, "sites": [["Fe", "6c", 0, 0, 0.1489], ["Ti", "6c", 0, 0, 0.3501], ["O", "18f", 0.0137, 0.3625, 0.9197]], "relaxed_in": "r²SCAN+rVV10", "starting_structure": "a measured one from the Crystallography Open Database", "before_relaxation": {"space_group": "R-3", "cell": {"a": 5.088, "c": 14.091}, "sites": [["Fe", "6c", 0, 0, 0.1446], ["Ti", "6c", 0, 0, 0.3536], ["O", "18f", 0.0162, 0.373, 0.9217]]}}, "values": {"volume_Å3_per_atom": 10.18, "density_g_per_cm3": 4.95, "formation_energy_eV_per_atom": -2.592, "cohesive_energy_eV_per_atom": 6.27, "band_gap_eV": 0.07, "least_direct_gap_eV": 0.18, "magnetic_order": "ferromagnetic", "net_spin_moment_μB_per_formula_unit": 4.0, "largest_atomic_spin_moment_μB": 3.5}, "measured": ["Measured at an unlisted temperature: a = 5.088 Å and c = 14.091 Å (Yamanaka et al., Physics and Chemistry of Minerals, 2007; COD 9010912). The relaxed volume is 3.3% smaller. In the measured cell, the relaxed fractional coordinates put every atom within 0.07 Å of its measured place."], "notes_on_the_results": {"notes": ["Relaxed FeTiO₃: space group R-3, 10 atoms in the primitive cell, 10.18 Å³ per atom, 4.95 g/cm³", "Neighbours: Fe has 6 O (3 at 2.04 and 3 at 2.13 Å) [FeO₆ octahedron, angles 80 to 100°]. Ti has 6 O (3 at 1.90 and 3 at 2.07 Å) [TiO₆ octahedron, angles 83 to 101°]. O has 2 Ti at 1.90 and 2.07 Å and 2 Fe at 2.04 and 2.13 Å. The shortest Fe–Ti distance is 2.76 Å, Ti–Ti 2.97 Å and Fe–Fe 2.97 Å.", "Formation energy: −2.592 eV per atom, from ferromagnetic bcc Fe (space group Im-3m), ω-Ti (space group P6/mmm, lower in r²SCAN+rVV10 than its usual form) and O₂ molecules.", "Cohesive energy: 6.27 eV per atom, from free atoms. The elements' own are Fe 4.92, Ti 4.92, O 2.85. The calculated values leave out spin–orbit coupling, which lowers the cohesive energy of this crystal by 0.02 eV per atom, to 6.25. That estimate has only the changes in the elements' own cohesive energies.", "Magnetism: ferromagnetic, with a net moment of 4.00 μB per formula unit (μ₀M = 0.916 T). The moments within atomic spheres, whose radii are about 0.4 of each atom's shortest bond and so grow with it, are Fe 3.50, Ti −0.05, O 0.09 μB.", "This is the lowest state found from ten collinear starts. On the structure relaxed from parallel spins, rougher runs with fewer k-points give the states these energies in meV per Fe, by the share of Fe–Fe pairs that are opposed: parallel, 0; none at 2.97 Å and half at 4.08 Å, +13.0; none at 2.97 Å and all at 4.08 Å, +25; 1/3 at 2.97 Å and all at 4.08 Å, +46; all at 2.97 Å and all at 4.08 Å, +112. With each relaxed and with the full k-points, the best other state of short period lies 25 meV per Fe higher. An order that turns over less often, as with two layers up and two down, or unevenly, as with one spin in four, lies closer to parallel spins, at +12.6 meV per Fe with the full k-points, but isn't counted as the best other state. The list leaves out further states, from +48 up.", "The Fe ions lie on a symmetry axis with their d level partly filled, and no run started from a Jahn–Teller distortion that alternates from ion to ion. So r²SCAN+rVV10 could have missed a gap that needs such a distortion, or an order of the orbitals or charges.", "Band gap (r²SCAN+rVV10): 0.07 eV, indirect, from the zone-boundary point k = (0, 0, 1.5) to Γ. Both edges belong to the minority spin. The least direct gap within one spin is 0.18 eV, at Γ. Here k is in the reciprocal axes of the conventional cell."]}, "run_times": {"this_calculation": ["r²SCAN+rVV10 single point, 5 runs (10 atoms): from 6 s (6×6×6 k-mesh, light settings) to 25 s (98 k-points, spin-polarised) on 4 vCPUs (AMD EPYC), summing to 80 s.", "r²SCAN+rVV10 single point, 11 runs (spin-polarised): from 5 s (20 atoms, 108 k-points, light settings) to 2.0 min (40 atoms, 256 k-points) on 16 vCPUs, summing to 6.9 min.", "r²SCAN+rVV10 relaxation, with its SCF unconverged (10 atoms, 432 k-points, spin-polarised, 1 step): 1.9 min on 16 vCPUs (Intel Xeon).", "r²SCAN+rVV10 relaxation, 3 runs (spin-polarised): from 48 s (20 atoms, 108 k-points, 6 steps) to 3.5 min (40 atoms, 64 k-points, 6 steps) on 16 vCPUs (AMD EPYC), summing to 6.9 min.", "r²SCAN+rVV10 single point with band energies, 2 runs (10 atoms, 1,024 k-points, spin-polarised): 16 s (bands at 13 k-points) and 40 s (bands at 393 k-points) on 16 vCPUs (AMD EPYC).", "Together these used 4.5 vCPU-hours."]}}